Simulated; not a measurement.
{"formula": "BaGe6N8", "space_group": "Imm2", "property": "piezoelectric response", "method": {"name": "r²SCAN, from the Berry phases and stresses of strained cells, the Born charges and the vibrations at Γ, at 0 K", "program": "dft", "known_error": "In our tests of r²SCAN on three crystals like wurtzite, d₃₃ was 2 to 20% from the measured one, and a soft crystal's coefficients, or those whose electrons' and atoms' parts largely cancel, can be much further off."}, "notes": ["The coefficients are the independent ones of one domain, in Voigt's notation, with x along a and y in the plane of a and b. e is for a held strain, and d for a free crystal. Both change sign in the inverted crystal.", "The remaining notes are on the crystal's structure and ground state.", "The gap in r²SCAN is typically 20 to 30% too narrow, by our tests."], "values": {"largest_longitudinal_e_C_per_m2": 0.74, "largest_longitudinal_d_pC_per_N": 3.0, "largest_shear_d_pC_per_N": 5.3, "size_of_hydrostatic_d_pC_per_N": 3.4, "largest_longitudinal_g_mV_m_per_N": 23.9, "largest_thickness_coupling_k2_percent": 1.6, "largest_shear_thickness_coupling_k2_percent": 1.3, "largest_clamped_film_e31f_C_per_m2": 0.57, "largest_harvesting_figure_GPa": 2.8, "e_C_per_m2": {"e15": -0.29, "e24": 0.29, "e31": -0.68, "e32": 0.12, "e33": -0.72}, "d_pC_per_N": {"d15": -2.9, "d24": 5.2, "d31": -3.2, "d32": 2.1, "d33": -2.3}, "elastic_constants_GPa": {"C11": 223, "C12": 81.7, "C13": 60.9, "C22": 250, "C23": 65.8, "C33": 294, "C44": 56.6, "C55": 101, "C66": 64.3}}, "structure": {"cell": {"a": 8.325, "b": 9.773, "c": 5.105}, "sites": [["Ba", "2a", 0, 0, 0], ["Ge", "4d", 0, 0.3748, 0.4695], ["Ge", "8e", 0.2038, 0.3406, 0.9787], ["N", "4c", 0.2018, 0, 0.5572], ["N", "4d", 0, 0.3113, 0.1279], ["N", "8e", 0.185, 0.3061, 0.622]], "relaxed_in": "r²SCAN", "starting_structure": "a guess, made by putting other elements into another crystal's structure, and relaxing or resizing it with learned potentials"}, "ground_state": {"method": "r²SCAN", "program": "dft", "energy_above_hull_meV_per_atom": 0, "magnetic_order": "none"}, "notes_on_the_results": {"notes": ["The longitudinal e is largest in size along (x, y, z) = (0.47, 0.00, 0.88), at −0.74 C/m². Of that, +0.24 comes from the electrons with the atoms held, and −0.98 from the atoms' shifts, to which the vibration at 695 cm⁻¹ (86% N and 14% Ge, by kinetic energy) gives −0.52.", "A plate's most nearly longitudinal thickness vibration has a coupling k² of up to 1.6%, with the plate's normal along (x, y, z) = (0.53, 0.00, 0.85). Along it, the static permittivity with the cell held is 13.5, and the stiffness against stretching is 276 GPa. A shear thickness vibration's k² is up to 1.3%, with the normal along b. Its motion is along (x, y, z) = (0.00, 0.00, 1.00), with an e of 0.29 C/m² in size and a stiffness at zero field of 56.6 GPa. The static permittivity along that normal is 12.9.", "In a film that its substrate holds in the plane, the transverse coefficient e₃₁,f, which is the charge on its faces for a stretch in the plane, is up to 0.57 C/m² in size, with the film's normal along (x, y, z) = (0.00, 0.45, 0.89). With that normal, e₃₁,f is −0.57 C/m² for a stretch along (x, y, z) = (1.00, 0.00, 0.00), against −0.10 for one across that. Of the −0.57, −0.43 comes from the electrons with the atoms held, and −0.14 from the atoms' shifts, to which the vibration at 76 cm⁻¹ (79% Ba and 15% Ge, by kinetic energy) gives −0.50. The harvesting figure e₃₁,f²/ε is up to 2.8 GPa, with the normal along (x, y, z) = (0.00, 0.45, 0.89), where the film's relative permittivity is 13.4.", "In size, the largest longitudinal d is 3.0 pC/N, along (x, y, z) = (0.69, 0.00, 0.73). The largest voltage coefficient g of a plate with electrodes on its faces, which is d over the free crystal's permittivity, both along its normal, is 23.9 mV m/N, along (x, y, z) = (0.67, 0.00, 0.74). The largest shear coefficient of any cut is 5.3 pC/N in size, with the field along c, and the shear in the plane normal to the field. The hydrostatic coefficient, which is the polarisation that an equal pressure on all sides gives, is 3.4 pC/N in size. For a field along the polar axis, in whichever sense gives the larger result, the least of the three principal strain coefficients is −2.1 pC/N."]}, "run_times": {"this_property": ["r²SCAN DFPT Γ-point phonons, permittivity and Born charges with their ground state (15 atoms, 45 k-points, further k-points of its own for the field's response): 33 s on 16 vCPUs (AMD EPYC).", "r²SCAN single point with Berry-phase polarisation, 7 runs (15 atoms, 5×5×5 k-mesh): 22 to 32 s each on 4 vCPUs (AMD EPYC), summing to 3.4 min.", "Together these used 22 vCPU-minutes."]}}